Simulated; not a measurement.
{"formula": "HgGaAlTe4", "space_group": "I-4", "property": "relaxed structure and formation energy", "method": {"name": "r²SCAN+rVV10", "program": "dft"}, "notes": ["A learned potential took the relaxation's first steps, and DFT finished it. No distortion of lower symmetry was looked for, except any that an order of spins or orbitals brings, so the crystal may be unstable against one.", "The values with spin–orbit coupling rest on a further run, with no atom moved. All the others leave it out.", "The hull is built from a list of measured and predicted phases of these elements, in the same method. Most of those were relaxed by a learned potential and then loosely by DFT, which in a few left the potential's cell as it was.", "The gap in r²SCAN+rVV10 is typically 20 to 30% too narrow, by our tests.", "With spin–orbit coupling a gap in r²SCAN+rVV10 is usually too narrow, so it needn't be nearer the real one than the gap without."], "structure": {"cell": {"a": 6.158, "c": 11.827}, "sites": [["Hg", "2a", 0, 0, 0], ["Ga", "2c", 0, 0.5, 0.25], ["Al", "2b", 0, 0, 0.5], ["Te", "8g", 0.2237, 0.2477, 0.6384]], "relaxed_in": "r²SCAN+rVV10", "before_relaxation": {"source": "a calculated one from the Open Quantum Materials Database", "space_group": "I-4", "cell": {"a": 6.26, "c": 12.009}, "sites": [["Hg", "2a", 0, 0, 0], ["Ga", "2c", 0, 0.5, 0.25], ["Al", "2b", 0, 0, 0.5], ["Te", "8g", 0.2237, 0.2454, 0.6384]]}}, "values": {"formation_energy_eV_per_atom": -0.4, "energy_above_hull_meV_per_atom": 2, "cohesive_energy_eV_per_atom": 2.9, "band_gap_eV": 1.52, "gap_is_direct": true, "least_direct_gap_eV": 1.52, "density_g_per_cm3": 5.98, "volume_Å3_per_atom": 32.04, "magnetic_order": "none", "formation_energy_with_spin_orbit_eV_per_atom": -0.398, "band_gap_with_spin_orbit_eV": 1.26, "least_direct_gap_with_spin_orbit_eV": 1.26, "dimensions_of_bonding": 3, "is_polar": false, "nearest_neighbours_Å": {"Al–Te": 2.63, "Ga–Te": 2.64, "Hg–Te": 2.83}, "neighbours": {"Hg": "4 Te at 2.83 Å [HgTe₄ tetrahedron]", "Ga": "4 Te at 2.64 Å [GaTe₄ tetrahedron, angles 104 to 120°]", "Al": "4 Te at 2.63 Å [AlTe₄ tetrahedron, angles 103 to 113°]", "Te": "1 Al at 2.63 Å, 1 Ga at 2.64 Å and 1 Hg at 2.83 Å"}, "lowest_mixture_of_other_formulas": [{"formula": "HgAl2Te4", "space_group": "I-4", "share_of_atoms": 0.5, "formation_energy_eV_per_atom": -0.455, "structure_is_from": "the Materials Project"}, {"formula": "HgGa2Te4", "space_group": "I-4", "share_of_atoms": 0.5, "formation_energy_eV_per_atom": -0.349, "structure_is_from": "the Materials Project"}], "energy_above_that_mixture_meV_per_atom": 2}, "notes_on_the_results": {"notes": ["Through its 4 Te, Hg shares corners with 4 Ga and 4 Al. Through its 4 Te, Ga shares corners with 4 Hg and 4 Al. Through its 4 Te, Al shares corners with 4 Hg and 4 Ga.", "The formation energy is relative to solid Hg, α-Ga, fcc Al and trigonal Te.", "No moments survive from a start with parallel spins.", "The band gap is direct, at Γ."], "on_the_method": {"known_error": "On compounds with a large volume per atom in our tests, it missed measured formation enthalpies by 0.06 eV per atom and volumes by 1.7% on average. Its competing phases and elements may have used any of our builds. Put on one zero, their energies agreed within 0.13 meV per atom in nine of ten, but about one magnetic run in fifty ended in another state."}}, "run_times": {"relaxation_and_ground_state": ["The learned potential PET-MAD, first guess at the structure, which DFT may not use (7 atoms): 12 s on 4 vCPUs (AMD EPYC).", "r²SCAN+rVV10 single point, 3 runs (7 atoms): from 9 s (32 k-points) to 21 s (200 k-points) on 4 vCPUs (Intel Xeon), summing to 46 s.", "r²SCAN+rVV10 relaxation (7 atoms, 36 k-points, 6 steps): 20 s on 4 vCPUs (Intel Xeon).", "r²SCAN+rVV10 single point with band energies, 2 runs (7 atoms, 4×4×4 k-mesh): 16 s (bands at 28 k-points) and 30 s (bands at 62 k-points) on 4 vCPUs (Intel Xeon).", "r²SCAN+rVV10+SOC single point with band energies, 2 runs (7 atoms, 32 k-points): 8 s (bands at 8 k-points) and 9 s (with a search for the band edges over many further k-points) on 16 vCPUs (AMD EPYC).", "Together these used 13 vCPU-minutes."]}}